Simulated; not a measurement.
{"formula": "LiZrNiGa", "space_group": "F-43m", "property": "band gap under pressure", "method": {"name": "r²SCAN, from cells of slightly less and more volume with the shape and atoms relaxed, at 0 K", "program": "dft", "known_error": "In our tests of r²SCAN on nine mostly stiff crystals without moments, the gap's dE/d ln V was on average 1.0 eV from the measured one and its dE/dP 7 meV per GPa, though a soft crystal's error per GPa can be many times that."}, "notes": ["The remaining notes are on the crystal's structure and ground state.", "In an intermetallic compound, boride, carbide or silicide of a transition metal, the gap in r²SCAN can be too wide as well as too narrow."], "caution": "Some of these results are doubtful; see the notes after them.", "structure": {"cell": {"a": 6.077}, "sites": [["Li", "4a", 0, 0, 0], ["Zr", "4c", 0.25, 0.25, 0.25], ["Ni", "4b", 0.5, 0.5, 0.5], ["Ga", "4d", 0.75, 0.75, 0.75]], "relaxed_in": "r²SCAN", "starting_structure": "a calculated one from the Alexandria database"}, "values": {"gap_slope_with_pressure_meV_per_GPa": null, "gap_slope_with_log_volume_eV": null, "least_direct_gap_slope_with_log_volume_eV": -1.23, "hydrostatic_bulk_modulus_GPa": 124}, "ground_state": {"method": "r²SCAN", "program": "dft", "energy_above_hull_meV_per_atom": 0, "band_gap_eV": 1.02, "magnetic_order": "none"}, "notes_on_the_results": {"notes": ["With 2% less and more volume (steps of 0.02 in ln V), and the shape and atoms relaxed, the pressure changes by +2.58 and −2.37 GPa, which is a bulk modulus of 124 GPa.", "The r²SCAN gap changes by +17 meV when squeezed and by −43 meV when stretched. Those make no single slope, as the bottom of the conduction bands moves to another k-point when stretched. The squeezed side alone gives a dE/d ln V of −0.86 eV and the stretched side −2.14, and neither counts as a result.", "The least direct gap changes by +24 meV when squeezed and by −25 meV when stretched, so its dE/d ln V is −1.23 eV and its dE/dP is 9.9 meV per GPa."]}, "run_times": {"this_property": ["r²SCAN relaxation in a fixed cell, 3 runs (4 atoms, 9×9×9 k-mesh, 1 step): 7 to 8 s each on 4 vCPUs (Intel Xeon), summing to 22 s.", "r²SCAN single point with band energies, 3 runs (4 atoms, 6×6×6 k-mesh, bands at 36 k-points): 6 s each on 4 vCPUs (Intel Xeon), summing to 18 s.", "Together these used 2.7 vCPU-minutes."]}}